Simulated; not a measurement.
{"formula": "SiC", "space_group": "P6_3mc", "property": "a dopant's or impurity's charge states, levels and formation energy", "of": {"defect": "Ge on C's site", "site": ["C", "2b", "1/3", "2/3", 0.4381]}, "series": ["Guests on C's site in SiC (P6_3mc)", "Ge on C's site in different crystals"], "results": {"r²SCAN": {"method": {"name": "r²SCAN supercell at one k-point, searched from several starting structures in PBEsol, corrected for its size, and set against HSE06's band edges, with the energies of the states that are stable or nearly so from a larger supercell of 184 atoms", "program": "VASP 6.6.1 for the supercells and the alignment of the band edges, and our DFT code for the host's permittivities, gap in HSE06 and competing phases, with our own scripts for the search, the relaxations and the size correction", "known_error": "As it's run here, against 16 measured levels of s and p elements on a site (12 in Si or Ge), this method was 0.09 eV off on average, or 7% of the gap (34% at worst), where guessing mid-gap is 31% off. That passed our mark. It gave no value for 2 more. The tests of the method as it's run here weren't blind: the calculation, and our rules for which values count, were refined after results on those cases had been seen, though nothing was fitted to them. Formation energies were checked only for 8 interstitial 3d metals in Si, and were 0.43 eV (16%) from measured ones on average, and mostly too low.", "formation_energies": "They are VASP's, all lowered by 0.15 eV, which is our DFT code's difference from it on single points at a charge of 0, each with its own elements. That is because VASP's PAW files here are lighter."}, "values": {"host_band_gap_in_HSE06_eV": 3.14, "stable_charges": [1, 0], "further_charges_may_be_stable": true, "transition_levels": [{"charges": "+1/0", "above_valence_band_eV": 0.65, "below_conduction_band_eV": 2.49}], "formation_energy_with_fermi_level_at_valence_band_top_eV": {"+1": 3.45, "0": 4.1}, "formation_energy_with_fermi_level_in_mid_gap_eV": 4.1, "growth_for_these_energies": {"favours_the_defect": "most", "chemical_potentials_from_elements_at_0_K_eV": {"Ge": 0.0, "C": -0.59}, "in_equilibrium_with": ["elemental Ge", "elemental Si"]}, "unpaired_electrons": {"+1": 1, "0": 0}, "capture_of_a_carrier": {"charge_before": 1, "captures": "electron", "zero_phonon_line_eV": 2.49, "relaxation_energy_eV": 0.28, "mean_phonon_energy_meV": 87, "huang_rhys_factor": 3.2, "classical_barrier_to_nonradiative_capture_eV": 4.46, "emission_peak_if_radiative_eV": 2.22, "emission_width_at_300_K_eV": 0.38}}, "bader_charges": {"method": "Bader's partition of r²SCAN's density in our DFT code, on VASP's structures and spins, in units of e. They are usually much smaller than formal charges.", "by_the_cell's_charge": {"+2": {"guest": -1.5, "atom_that_it_replaces": -2.89, "nearest_neighbours": [{"element": "Si", "count": 4, "mean_charge": 2.69, "in_the_perfect_crystal": 2.89}]}, "+1": {"guest": -1.85, "atom_that_it_replaces": -2.89, "nearest_neighbours": [{"element": "Si", "count": 4, "mean_charge": 2.7, "in_the_perfect_crystal": 2.89}]}, "0": {"guest": -2.22, "atom_that_it_replaces": -2.89, "nearest_neighbours": [{"element": "Si", "count": 4, "mean_charge": 2.72, "in_the_perfect_crystal": 2.89}]}}}, "second_code": {"method": "Our DFT code repeated the stable states in r²SCAN as single points on VASP's structures and spins, with its own PAW files and its own energies of the elements. It then searched each for a lower electronic state, with the spin free and the atoms held. The structures, the band edges, any change in a larger supercell and any hydrogen-like estimate are taken from the first calculation, so those aren't checked.", "levels_above_valence_band": {"(+1/0)": {"VASP_eV": 0.65, "dft_eV": 0.62, "difference_as_percent_of_the_gap": -0.9}}, "formation_energy_from_the_elements_in_mid_gap": {"VASP_eV": 4.84, "dft_eV": 4.69, "difference_as_percent": -3.1}, "search_by_charge": {"+2": "It found no state more than 0.05 eV lower.", "+1": "It found no state more than 0.05 eV lower.", "0": "It found no state more than 0.05 eV lower."}}, "g0w0": {"method": "Our DFT code ran G₀W₀ from r²SCAN, without spin–orbit coupling, on the host's own cell, with a k-mesh of 6×6×2, and on the defect's closed shells, with the supercell's 96 sites and one k-point. A closed shell's quasiparticle gives the level with the atoms held, and our own code corrects that for the cell's size, taking its charge as a point. VASP's energy of the relaxation that follows is added where an electron leaves, and subtracted where one arrives. A level that takes several electrons at once is the mean of its steps. These levels weren't converged in the cell's size or checked against measurements, and a d or f level can depend strongly on the functional from which G₀W₀ starts.", "host's_gap_eV": 3.47, "levels": {"(+1/0)": {"r²SCAN's_level_as_percent_of_HSE06's_gap": 21, "G₀W₀'s_level_above_its_valence_band_eV": 0.47, "as_percent_of_its_gap": 14, "steps": [{"from_charge": 0, "to_charge": 1, "G₀W₀'s_level_with_the_atoms_held_eV": 0.26, "r²SCAN's_relaxation_energy_eV": 0.27, "change_in_a_larger_supercell_eV": -0.05}]}}}}, "HSE06": {"method": {"name": "HSE06 supercell at one k-point, with the atoms relaxed from where r²SCAN left them after a search in PBEsol, and corrected for its size, with r²SCAN's changes of energy in a larger supercell of 184 atoms", "program": "Our DFT code, after the semilocal runs in VASP 6.6.1, with our own scripts for the search, the relaxations and the size correction", "known_error": "As it's run here, against 18 measured levels of s and p elements on a site (13 in Si or Ge), this method was 0.08 eV off on average, or 9% of the gap (36% at worst), and mostly too high, where guessing mid-gap is 32% off. That passed our mark. The tests of the method as it's run here weren't blind: the calculation, and our rules for which values count, were refined after results on those cases had been seen, though nothing was fitted to them."}, "values": {"host_band_gap_eV": 3.14, "stable_charges": [2, 1, 0], "transition_levels": [{"charges": "+2/+1", "above_valence_band_eV": 0.02, "below_conduction_band_eV": 3.12}, {"charges": "+1/0", "above_valence_band_eV": 0.4, "below_conduction_band_eV": 2.74}]}}, "DD-RSH-CAM": {"method": {"name": "DD-RSH-CAM supercell at one k-point, with the atoms relaxed from where r²SCAN left them after a search in PBEsol, and corrected for its size, with r²SCAN's changes of energy in a larger supercell of 184 atoms", "program": "Our DFT code, after the semilocal runs in VASP 6.6.1, with our own scripts for the search, the relaxations and the size correction", "known_error": "As it's run here, against 16 measured levels of s and p elements on a site (13 in Si or Ge), this method was 0.10 eV off on average, or 10% of the gap (42% at worst), and mostly too high, where guessing mid-gap is 31% off. That passed our mark. It gave no value for 2 more. The tests of the method as it's run here weren't blind: the calculation, and our rules for which values count, were refined after results on those cases had been seen, though nothing was fitted to them."}, "values": {"host_band_gap_eV": 3.34, "stable_charges": [2, 1, 0], "transition_levels": [{"charges": "+2/+1", "above_valence_band_eV": 0.19, "below_conduction_band_eV": 3.15}, {"charges": "+1/0", "above_valence_band_eV": 0.57, "below_conduction_band_eV": 2.77}], "capture_of_a_carrier": {"charge_before": 1, "captures": "electron", "zero_phonon_line_eV": 2.77, "relaxation_energy_eV": 0.36, "mean_phonon_energy_meV": 85, "huang_rhys_factor": 4.3, "classical_barrier_to_nonradiative_capture_eV": 4.0, "emission_peak_if_radiative_eV": 2.41, "emission_width_at_300_K_eV": 0.43}}}}, "formation_energy_from_the_elements_in_mid_gap": {"about": "The guest comes from its element at 0 K, and any atom that it replaces returns to its own, so no compound limits their chemical potentials. The Fermi level is in the middle of HSE06's gap, and each method has its own lowest charge there. The elements have r²SCAN's structures and magnetic orders in each method, but for weak moments and moves worth under 0.05 eV, and any change that r²SCAN found in a larger supercell is added in each. Unless it's noted otherwise, the r²SCAN and rev-vdW-DF2 values are VASP's, shifted by our DFT code's difference from it on single points in r²SCAN. The HSE06 value comes from the same code and supercells as its levels, with no dispersion forces. The rev-vdW-DF2 value comes from single points in VASP on r²SCAN's structures and spins, at each charge within 0.5 eV of the lowest in r²SCAN. HSE06's and rev-vdW-DF2's formation energies haven't been checked against measurements.", "r²SCAN": {"program": "VASP, shifted towards our DFT code", "charge": 0, "energy_eV": 4.69}, "HSE06": {"program": "our DFT code", "charge": 0, "energy_eV": 4.6, "by_charge_with_fermi_level_at_valence_band_top_eV": {"+2": 4.18, "+1": 4.2, "0": 4.6}}, "rev-vdW-DF2": {"program": "VASP, shifted towards our DFT code", "charge": 0, "energy_eV": 4.66}, "agreement": {"on_the_sign": "they agree", "spread_eV": 0.09, "spread_as_percent_of_the_mean_size": 2}}, "explaining_quantities": {"about": "These are for the first supercell, and the charges that came out stable, except those whose energy is only an estimate. Each functional relaxes from the last one's structure, and stops once it's predicted to gain under 8 meV more (16 in r²SCAN, after its first step), so distances may be a few hundredths of an Å off its own minimum, or still the last one's. One k-point can split bonds that should be equal, by as much as 6% for a soft centre in a narrow gap, and so a splitting of that size doesn't show a real distortion. A guest's move off its site may be false too. Orbitals are Kohn–Sham ones at the supercell's one k-point, which misses the band edges, and count from that functional's own valence-band top with no correction for the cell's charge, so they aren't transition levels. The nearest atoms needn't all be bonded.", "host_band_edges_on_r²SCAN's_structure_with_the_mean_potentials_aligned": {"r²SCAN": {"valence_band_top_eV": 0.0, "conduction_band_bottom_eV": 2.61}, "HSE06": {"valence_band_top_eV": -0.48, "conduction_band_bottom_eV": 2.66}}, "host_static_permittivity_in_r²SCAN_principal_values": [9.8, 9.8, 10.4], "r²SCAN": {"moments_and_shares": "within VASP's atomic spheres", "nearest_atoms_of_the_replaced_atom_Å": {"Si": [1.88, 1.88, 1.88, 1.89]}, "by_charge": {"+2": {"is_settled": false, "nearest_atoms_Å": {"Si": [2.19, 2.21, 2.22, 2.25]}, "guest_off_its_site_Å": 0.04, "largest_move_of_a_host_atom_Å": 0.33, "the_cell's_moment_μB": 2, "moment_on_the_guest_μB": 0.37, "highest_filled_orbital": {"eV": -0.04, "percent_on_the_guest": 16}, "lowest_empty_orbital": {"eV": 0.2, "percent_on_the_guest": 30}}, "+1": {"nearest_atoms_Å": {"Si": [2.15, 2.18, 2.2, 2.21]}, "guest_off_its_site_Å": 0.03, "largest_move_of_a_host_atom_Å": 0.31, "the_cell's_moment_μB": 1, "moment_on_the_guest_μB": 0.18, "highest_filled_orbital": {"eV": 0.07, "percent_on_the_guest": 19}, "lowest_empty_orbital": {"eV": 0.45, "percent_on_the_guest": 28}}, "0": {"nearest_atoms_Å": {"Si": [2.15, 2.15, 2.15, 2.17]}, "guest_off_its_site_Å": 0.0, "largest_move_of_a_host_atom_Å": 0.27, "the_cell's_moment_μB": 0, "highest_filled_orbital": {"eV": 0.26, "percent_on_the_guest": 24}, "lowest_empty_orbital": {"eV": 2.93, "percent_on_the_guest": 3}}}}, "HSE06": {"moments_and_shares": "Hirshfeld's and Voronoi's, in our DFT code", "nearest_atoms_of_the_replaced_atom_Å": {"Si": [1.88, 1.88, 1.88, 1.89]}, "by_charge": {"+2": {"nearest_atoms_Å": {"Si": [2.19, 2.25, 2.25, 2.28]}, "guest_off_its_site_Å": 0.06, "largest_move_of_a_host_atom_Å": 0.36, "the_cell's_moment_μB": 2, "moment_on_the_guest_μB": 0.5, "highest_filled_orbital": {"eV": -0.04, "percent_on_the_guest": 11}, "lowest_empty_orbital": {"eV": 0.79, "percent_on_the_guest": 25}}, "+1": {"no_atom_moved_in_this_functional": true, "nearest_atoms_Å": {"Si": [2.17, 2.19, 2.22, 2.22]}, "guest_off_its_site_Å": 0.04, "largest_move_of_a_host_atom_Å": 0.32, "the_cell's_moment_μB": 1, "moment_on_the_guest_μB": 0.23, "highest_filled_orbital": {"eV": 0.07, "percent_on_the_guest": 13}, "lowest_empty_orbital": {"eV": 0.95, "percent_on_the_guest": 22}}, "0": {"nearest_atoms_Å": {"Si": [2.17, 2.16, 2.17, 2.18]}, "guest_off_its_site_Å": 0.0, "largest_move_of_a_host_atom_Å": 0.29, "the_cell's_moment_μB": 0, "highest_filled_orbital": {"eV": 0.3, "percent_on_the_guest": 18}, "lowest_empty_orbital": {"eV": 3.45, "percent_on_the_guest": 1}}}}, "DD-RSH-CAM": {"moments_and_shares": "Hirshfeld's and Voronoi's, in our DFT code", "nearest_atoms_of_the_replaced_atom_Å": {"Si": [1.88, 1.88, 1.88, 1.89]}, "by_charge": {"+2": {"nearest_atoms_Å": {"Si": [2.2, 2.25, 2.26, 2.29]}, "guest_off_its_site_Å": 0.06, "largest_move_of_a_host_atom_Å": 0.37, "the_cell's_moment_μB": 2, "moment_on_the_guest_μB": 0.5, "highest_filled_orbital": {"eV": -0.03, "percent_on_the_guest": 12}, "lowest_empty_orbital": {"eV": 1.08, "percent_on_the_guest": 25}}, "+1": {"nearest_atoms_Å": {"Si": [2.18, 2.19, 2.22, 2.24]}, "guest_off_its_site_Å": 0.04, "largest_move_of_a_host_atom_Å": 0.33, "the_cell's_moment_μB": 1, "moment_on_the_guest_μB": 0.24, "highest_filled_orbital": {"eV": 0.1, "percent_on_the_guest": 14}, "lowest_empty_orbital": {"eV": 1.3, "percent_on_the_guest": 23}}, "0": {"nearest_atoms_Å": {"Si": [2.17, 2.17, 2.17, 2.19]}, "guest_off_its_site_Å": 0.0, "largest_move_of_a_host_atom_Å": 0.3, "the_cell's_moment_μB": 0, "highest_filled_orbital": {"eV": 0.32, "percent_on_the_guest": 18}, "lowest_empty_orbital": {"eV": 3.66, "percent_on_the_guest": 1}}}}}, "structure": {"host": {"relaxed_in": "r²SCAN", "relaxed_by": "our DFT code", "cell": {"a": 3.078, "c": 10.077}, "sites": [["Si", "2a", 0, 0, 0], ["Si", "2b", "1/3", "2/3", 0.2501], ["C", "2a", 0, 0, 0.1874], ["C", "2b", "1/3", "2/3", 0.4381]], "starting_structure": "a calculated one from the Alexandria database"}, "defect_in_r²SCAN": {"supercell_vectors_Å": [[0.0, 0.0, 10.077], [9.233, 5.331, 0.0], [0.0, 10.662, 0.0]], "the_16_nearest_atoms_from_the_guest_by_charge_Å": {"+2, not settled": [["Si", 0.05, 0.04, -2.19], ["Si", 0.0, -2.06, 0.8], ["Si", -1.79, 1.04, 0.8], ["Si", 1.83, 1.06, 0.76], ["C", 1.57, -2.69, 0.03], ["C", -1.55, -2.7, 0.03], ["C", -3.12, 0.01, 0.03], ["C", 0.02, -1.8, -2.55], ["C", -1.55, 2.71, 0.03], ["C", -1.55, 0.93, -2.55], ["C", 3.14, 0.01, 0.02], ["C", 1.58, 2.72, 0.02], ["C", 1.57, 0.91, 2.58], ["C", 1.61, 0.94, -2.58], ["C", -1.56, 0.92, 2.62], ["C", 0.01, -1.81, 2.62]], "+1": [["Si", 1.74, 1.02, 0.75], ["Si", -0.02, -0.01, -2.18], ["Si", -0.07, -2.06, 0.76], ["Si", -1.83, 0.99, 0.77], ["C", 1.52, -2.7, 0.01], ["C", -1.58, 2.68, 0.01], ["C", 3.12, 0.0, 0.01], ["C", 1.56, 2.72, 0.01], ["C", 1.56, 0.9, -2.59], ["C", 1.56, 0.91, 2.6], ["C", -0.03, -1.83, -2.58], ["C", -1.6, 0.9, -2.58], ["C", -0.03, -1.83, 2.6], ["C", -3.18, -0.01, 0.01], ["C", -1.6, 0.9, 2.59], ["C", -1.6, -2.74, 0.01]], "0": [["Si", -1.76, 1.01, 0.72], ["Si", 0.0, -2.03, 0.72], ["Si", 1.76, 1.01, 0.72], ["Si", 0.0, 0.0, -2.17], ["C", 1.58, 2.73, 0.0], ["C", -3.15, 0.01, 0.0], ["C", 3.15, 0.01, 0.0], ["C", -1.57, -2.74, 0.0], ["C", 1.57, -2.74, 0.0], ["C", -1.59, 2.73, 0.0], ["C", -1.58, 0.91, 2.58], ["C", 0.0, -1.83, 2.58], ["C", 1.59, 0.91, 2.58], ["C", 1.58, 0.91, -2.6], ["C", 0.0, -1.82, -2.6], ["C", -1.58, 0.91, -2.6]]}}}, "notes": {"on all the methods": ["Charges from +4 to −2 were calculated, in a supercell of 96 atoms whose images lie 10.1 Å apart. There, at one mean-value k-point, away from Γ, VASP relaxed 77 defect structures with PBEsol, and then, with r²SCAN, the best at each charge that the defect held. A relaxation stops, often at its first step in the second functional, once it is predicted to gain under 4 meV more in the first or 8 meV in the second (16 after its first step), and that gain is counted. One that runs out of steps may have up to 50 meV left. The size correction (after Kumagai and Oba) uses a static permittivity of 9.8 to 10.4 by axis. Of the structures in PBEsol, 16 began from random distortions on the reported site, at charges of +3, +2, +1 and 0. Where PBEsol left other forms near the best there, the lowest few were relaxed in r²SCAN too. That stage found no clearly lower state that is counted. Each of two sites of C had its own search through the charges. The numbers here are for the site C2, on which the defect costs least in r²SCAN, to within 0.1 eV, in mid-gap.", "The levels on the other site are only for information, and are from r²SCAN's energies in the first supercell, counted from HSE06's valence-band top. On C1 it costs 0.01 eV more in mid-gap, and has (+2/+1) at 0.20 eV; (+1/0) at 0.69 eV, though not all of that is settled.", "An electron that might trap itself beside it wasn't sought.", "Only the nearest neighbours are listed, so longer bonds may be left out.", "An element's sites are numbered in the order in which the structure lists them.", "Every value leaves out spin–orbit coupling, which in r²SCAN hardly changes the host's gap.", "The host was relaxed with its symmetry kept. On a coarser k-mesh that both codes took, VASP's gap with the supercell's PAW files differs from our DFT code's in HSE06 by +0.004 eV (+0.1%), and in DD-RSH-CAM by +0.027 eV (+0.8%).", "DD-RSH-CAM's share of exact exchange comes from the electronic permittivity in r²SCAN, and wasn't made self-consistent. Fitted to the screening in the random-phase approximation on r²SCAN's bands, its inverse range is 1.45 Å⁻¹.", "The search can still miss a lower structure. In 91 settled defects of a random sample, twelve further random starting structures at each charge that they held lowered the least energy at some Fermi level by over 0.1 eV in 11, in r²SCAN's first supercell. The median of those falls was 0.4 eV (17% of the gap), and the largest 1.9 eV. Counting unstable charges too, 27 of 424 states fell by over 0.1 eV. This record's values include no such further random structures.", "To scale any error here, 0.1 eV is 3.2% of this crystal's gap in HSE06. The tests and other runs of ours that the methods' notes cite mostly used earlier builds of the programs."], "on r²SCAN": ["Aligned by the mean electrostatic potential, HSE06's valence-band top lies 0.48 eV below r²SCAN's, and its conduction-band bottom 0.05 eV above r²SCAN's, whose gap is 2.61 eV with the supercell's settings. Unless it is said below, a deep level stays put while those edges move, so its depth changes by that edge's shift.", "With r²SCAN, VASP also relaxed the states that are stable or nearly so in a larger supercell, of 184 atoms whose images lie 13.0 Å apart, and corrected them likewise. That changed their energies by −0.13 eV at +2, +0.02 eV at +1, +0.03 eV at +1 with the hole trapped and −0.03 eV at 0. The results include those changes, while the structures and the relaxation that follows a capture are the first cell's. Any other charge takes the change of the nearest one that was repeated without a trapped carrier. Counting from the valence-band top, the first cell alone gave (+2/+1) at 0.11 eV; (+1/0) at 0.70 eV. Not all of that is settled. A still larger cell might move (+2/+1) by up to as much again, either way.", "It isn't clear whether one of its orbitals shifts with a band edge from r²SCAN to HSE06, which leaves its level (+2/+1) unsettled.", "At a charge of 0, it has 4 Si at 2.16 Å, where C had 4 Si at 1.89 Å. At a charge of +1, with one unpaired electron, it has 4 Si at 2.15 to 2.21 Å, where C had 4 Si at 1.89 Å. At a charge of +2, with two unpaired electrons, it has 4 Si at 2.19 to 2.25 Å, where C had 4 Si at 1.89 Å.", "At a charge of +1 the defect can capture an electron from the conduction-band bottom, which frees 2.49 eV. The atoms then move, by 0.7 amu^½ Å in mass-weighted distance, and give 0.28 eV to phonons, so the emission peaks at 2.22 eV. Of that relaxation, 0.09 eV is the correction for the cell's size, mostly for the ions' polarisation beyond it. The motion and its forces are only those within the cell. By the forces that set off that motion, the phonons' mean energy is 87 meV, and so the Huang–Rhys factor is 3.2. That makes the band 0.36 eV wide at half its height in the cold, and 0.38 eV at 300 K. The two states' parabolas cross 4.5 eV up, which is the classical barrier to capture without light. Any error in HSE06's gap passes into these energies. Stiff modes rule the phonons' mean energy, so the Huang–Rhys factor is a lower bound. In our tests of an earlier version of this method in GaN, emission peaks were 0.15 to 0.9 eV too low, or 4 to 26% of its gap.", "The energy at a charge of +2 turns on whether one of its orbitals shifts with a band edge from r²SCAN to HSE06, so neither that nor its levels are settled. Whether a charge more positive than +1 is stable isn't known, since that turns on an energy that this method can't give.", "These numbers aren't settled, and are only for information. With the Fermi level at the valence-band top, the formation energy came out at 5.00 eV at a charge of +4, 3.51 eV at +3 and 3.20 eV at +2. Counted from the valence-band top, the runs put the level (+2/+1) at 0.25 eV.", "The supercell's shape and volume were held, and the strain around this Ge reaches its images, so the formation energies may be too high or too low.", "HSE06 often makes so wide a gap too narrow, by a few tenths of an eV or, in the widest, by over 2 eV, so levels may lie further from one edge or both than is given, and one just inside the true gap may be missed. The edges' error also passes into the formation energies of charged states, and of those with a shallow or localised carrier.", "The chemical potentials rest on energies at 0 K in r²SCAN, by our DFT code, of the elements, the host and any competing phases, each relaxed within its symmetry and searched for lower magnetic states in small cells. Those phases were picked from lists of known and predicted crystals by earlier calculations and learned potentials' estimates, so one may have been missed. Unmeasured cells that seem to be only the host with a little of the guest weren't counted."], "on HSE06": ["Our DFT code then relaxed the perfect cell and six of the defect's structures in HSE06, on the same lattice. The perfect cell's atoms hardly moved. The valence-band top and the gap of 3.14 eV are HSE06's by our DFT code for the crystal's own cell, whose atoms were relaxed likewise, but on a k-mesh and with its symmetry kept. That hardly changed the gap.", "At each structure's end our DFT code searched for a lower electronic state, with the net spin free. The atoms were held in that search, so it can miss a state that is lower only once they have moved. For the states that count it found none more than 0.03 eV lower.", "With r²SCAN, VASP also relaxed the states that are stable or nearly so in a larger supercell, of 184 atoms whose images lie 13.0 Å apart, and corrected them likewise. That changed their energies by −0.13 eV at +2, +0.02 eV at +1 and −0.03 eV at 0. HSE06 wasn't run in that cell, and its energies at those charges are given the same changes. A still larger cell might move a level by up to as much again, either way. Any other charge takes the change of the nearest one that was repeated without a trapped carrier. Where its own hole is spread and not trapped, that state takes the change of the one without it.", "No negative state was found to be stable in the gap.", "Counting from the valence-band top, the study from r²SCAN's energies, in the same gap, has (+2/+1) at 0.25 eV; (+1/0) at 0.65 eV. Not all of that study's levels are settled.", "At a charge of 0, it has 4 Si at 2.17 Å, where C had 4 Si at 1.89 Å. At a charge of +1, with one unpaired electron, it has 4 Si at 2.17 to 2.22 Å, where C had 4 Si at 1.89 Å. At a charge of +2, with two unpaired electrons, it has 4 Si at 2.19 to 2.28 Å, where C had 4 Si at 1.89 Å.", "The defect's own relaxation in HSE06 gained 0.07 eV at +4, 0.04 eV at +3, 0.04 eV at +2, 0.00 eV at +1 and 0.01 eV at 0.", "Of that relaxation, 0.09 eV is the correction for the cell's size, mostly for the ions' polarisation beyond it. The motion and its forces are only those within the cell. By the forces that set off that motion, the phonons' mean energy is 86 meV, and so the Huang–Rhys factor is 3.8. That makes the band 0.39 eV wide at half its height in the cold, and 0.41 eV at 300 K. The two states' parabolas cross 4.5 eV up, which is the classical barrier to capture without light. Any error in HSE06's gap passes into these energies. Stiff modes rule the phonons' mean energy, so the Huang–Rhys factor is a lower bound. This hybrid's light, as it's calculated here, wasn't checked against measurement.", "That near the valence-band top, and at so high a charge, (+2/+1) may not lie in the gap at all, given the error of the correction for the cell's size.", "HSE06 often makes so wide a gap too narrow, by a few tenths of an eV or, in the widest, by over 2 eV, so levels may lie further from one edge or both than is given, and one just inside the true gap may be missed."], "on DD-RSH-CAM": ["Our DFT code then relaxed the perfect cell and six of the defect's structures in DD-RSH-CAM, on the same lattice. The perfect cell's atoms hardly moved. The valence-band top and the gap of 3.34 eV are DD-RSH-CAM's by our DFT code for the crystal's own cell, whose atoms were relaxed likewise, but on a k-mesh and with its symmetry kept. That hardly changed the gap. DD-RSH-CAM's share of exact exchange falls from 100% at short range to 15% at long range, which is the inverse of the crystal's electronic permittivity, and is half way between at 0.3 Å.", "At each structure's end our DFT code searched for a lower electronic state, with the net spin free. The atoms were held in that search, so it can miss a state that is lower only once they have moved. For the states that count it found none more than 0.03 eV lower.", "With r²SCAN, VASP also relaxed the states that are stable or nearly so in a larger supercell, of 184 atoms whose images lie 13.0 Å apart, and corrected them likewise. That changed their energies by −0.13 eV at +2, +0.02 eV at +1 and −0.03 eV at 0. DD-RSH-CAM wasn't run in that cell, and its energies at those charges are given the same changes. A still larger cell might move a level by up to as much again, either way. Any other charge takes the change of the nearest one that was repeated without a trapped carrier. Where its own hole is spread and not trapped, that state takes the change of the one without it.", "As the Fermi level rises through the gap, the defect's charge goes from +2 to +1, then 0. (+2/+1) lies 0.19 eV above the valence-band top and 3.15 eV below the conduction-band bottom. (+1/0) lies 0.57 eV above the valence-band top and 2.77 eV below the conduction-band bottom. No negative state was found to be stable in the gap.", "Counting from the valence-band top, the study from r²SCAN's energies, in HSE06's gap of 3.1 eV, has (+2/+1) at 0.25 eV; (+1/0) at 0.65 eV. That puts (+2/+1) 2.88 eV and (+1/0) 2.49 eV below HSE06's conduction-band bottom. Not all of that study's levels are settled.", "At a charge of 0, it has 4 Si at 2.17 Å, where C had 4 Si at 1.89 Å. At a charge of +1, with one unpaired electron and 34% of the atoms' spin on one Ge and one Si, it has 4 Si at 2.18 to 2.24 Å, where C had 4 Si at 1.89 Å. At a charge of +2, with two unpaired electrons, it has 4 Si at 2.20 to 2.29 Å, where C had 4 Si at 1.89 Å.", "The defect's own relaxation in DD-RSH-CAM gained 0.08 eV at +4, 0.05 eV at +3, 0.05 eV at +2, 0.02 eV at +1 and 0.02 eV at 0.", "At a charge of +1 the defect can capture an electron from the conduction-band bottom, which frees 2.77 eV. The atoms then move, by 0.8 amu^½ Å in mass-weighted distance, and give 0.36 eV to phonons, so the emission peaks at 2.41 eV. Of that relaxation, 0.09 eV is the correction for the cell's size, mostly for the ions' polarisation beyond it. The motion and its forces are only those within the cell. By the forces that set off that motion, the phonons' mean energy is 85 meV, and so the Huang–Rhys factor is 4.3. That makes the band 0.41 eV wide at half its height in the cold, and 0.43 eV at 300 K. The two states' parabolas cross 4.0 eV up, which is the classical barrier to capture without light. Any error in DD-RSH-CAM's gap passes into these energies. Stiff modes rule the phonons' mean energy, so the Huang–Rhys factor is a lower bound. This hybrid's light, as it's calculated here, wasn't checked against measurement.", "That near the valence-band top, and at so high a charge, (+2/+1) may not lie in the gap at all, given the error of the correction for the cell's size."]}, "run_times": ["HSE06 single point, with a search for lower states, in our DFT code, 2 runs (96 atoms): 58 to 147 s each on 8 vCPUs (AMD EPYC).", "HSE06 relaxation, with a search for lower states, in our DFT code, 5 runs (96 atoms): 65 to 1,926 s each on 8 vCPUs (AMD EPYC, Intel Xeon).", "HSE06 band edges of the host in our DFT code, 2 runs (8 atoms): 6 to 9 s each on 16 vCPUs (AMD EPYC).", "HSE06 relaxation of the host's own cell in our DFT code (8 atoms): 11 s on 8 vCPUs (AMD EPYC).", "HSE06 relaxation, with a search for lower states, in our DFT code, 2 runs (96 atoms): 17 to 29 s each on one H200.", "DD-RSH-CAM single point, with a search for lower states, in our DFT code, 2 runs (96 atoms): 64 to 237 s each on 8 vCPUs (AMD EPYC).", "DD-RSH-CAM relaxation, with a search for lower states, in our DFT code, 3 runs (96 atoms): 75 to 958 s each on 8 vCPUs (AMD EPYC, Intel Xeon).", "DD-RSH-CAM band edges of the host in our DFT code, 2 runs (8 atoms): 7 to 9 s each on 16 vCPUs (AMD EPYC).", "DD-RSH-CAM relaxation of the host's own cell in our DFT code (8 atoms): 19 s on 8 vCPUs (AMD EPYC).", "DD-RSH-CAM relaxation, with a search for lower states, in our DFT code, 4 runs (96 atoms): 23 to 55 s each on one H200.", "HSE06 single point of a reference in our DFT code, 2 runs (2 to 4 atoms): 16 to 22 s each on 8 vCPUs (AMD EPYC).", "r²SCAN single point, with a search for lower states, in our DFT code, 4 runs (96 atoms): 39 to 115 s each on 8 vCPUs (AMD EPYC).", "r²SCAN single point of a reference in our DFT code, 2 runs (2 to 4 atoms): 4 s each on 8 vCPUs (AMD EPYC).", "G₀W₀ of the host in our DFT code (8 atoms): 7 s on 16 vCPUs (AMD EPYC).", "G₀W₀ of a doped supercell in our DFT code (96 atoms): 39 s on 16 vCPUs (AMD EPYC)."]}